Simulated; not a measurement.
{"formula": "MgMnO3", "space_group": "Pnma", "property": "relaxed structure and formation energy", "method": {"name": "r²SCAN+U (U = 1.7 eV on Mn)", "program": "dft", "known_error": "On oxides and halides with a U in our tests, it missed measured formation enthalpies by 0.03 eV per atom and volumes by 1% on average. Its competing phases and elements may have used any of our builds. Put on one zero, their energies agreed within 0.13 meV per atom in nine of ten, but about one magnetic run in fifty ended in another state."}, "notes": ["A learned potential took the relaxation's first steps, and DFT finished it. No distortion of lower symmetry was looked for, except any that an order of spins or orbitals brings, so the crystal may be unstable against one.", "The hull is built from a list of measured and predicted phases of these elements, in the same method. Most of those were relaxed by a learned potential and then loosely by DFT, which in a few left the potential's cell as it was.", "The energies of the metals with a U, and of O₂, F₂ and Cl₂, each have a shift that is fitted to measured formation enthalpies.", "A label such as O1 counts that element's sites, in the structure's order.", "The formation energy is relative to hcp Mg, Mn's fitted energy and O₂'s fitted energy.", "The relaxed crystal is itself among the listed phases, one from the Materials Project.", "In our tests on oxides, the gap in r²SCAN with a U missed measured ones by 0.5 eV on average, and was about as often too wide as too narrow.", "r²SCAN+U can choose the wrong magnetic order, or give one to a crystal that really has none."], "values": {"formation_energy_eV_per_atom": -2.319, "energy_above_hull_meV_per_atom": 71, "band_gap_eV": 1.52, "gap_is_direct": false, "least_direct_gap_eV": 1.7, "density_g_per_cm3": 4.64, "volume_Å3_per_atom": 9.1, "magnetic_order": "antiferromagnetic", "kind_of_order_is_decided_in_this_method": true, "net_moment_μB_per_formula_unit": 0.0, "dimensions_of_bonding": 3, "is_polar": false, "nearest_neighbours_Å": {"Mn–O": 1.88, "Mg–O": 2.03}, "neighbours": {"Mg": "8 O at 2.03 to 2.57 Å [1 more O at 3.05 Å]", "Mn": "6 O (2 at 1.88, 2 at 1.89 and 2 at 1.92 Å) [MnO₆ octahedron]", "O1": "2 Mn at 1.92 Å and 2 Mg at 2.03 and 2.09 Å", "O2": "2 Mn at 1.88 and 1.89 Å and 3 Mg (1 at 2.06, 1 at 2.32 and 1 at 2.57 Å)"}, "shortest_distances_of_other_pairs_Å": {"Mg–Mn": 2.87, "Mg–Mg": 3.44, "Mn–Mn": 3.56}, "lowest_mixture_of_other_formulas": [{"formula": "Mg2Mn3O8", "space_group": "R-3m", "share_of_atoms": 0.65, "formation_energy_eV_per_atom": -2.27, "structure_is_by_analogy": true}, {"formula": "Mg2MnO4", "space_group": "P4_122", "share_of_atoms": 0.35, "formation_energy_eV_per_atom": -2.598, "structure_is_by_analogy": true}], "energy_above_that_mixture_meV_per_atom": 66}, "structure": {"cell": {"a": 5.142, "b": 7.192, "c": 4.923}, "sites": [["Mg", "4c", 0.0652, 0.25, 0.4815], ["Mn", "4a", 0, 0, 0], ["O", "4c", 0.4469, 0.25, 0.6253], ["O", "8d", 0.194, 0.5648, 0.6882]], "relaxed_in": "r²SCAN+U (U = 1.7 eV on Mn)", "before_relaxation": {"source": "a calculated one from the Materials Project", "space_group": "Pnma", "cell": {"a": 5.228, "b": 7.304, "c": 5.008}, "sites": [["Mg", "4c", 0.0649, 0.25, 0.4825], ["Mn", "4a", 0, 0, 0], ["O", "4c", 0.4432, 0.25, 0.6268], ["O", "8d", 0.193, 0.5664, 0.6871]]}}, "notes_on_the_results": {"notes": ["Through its 8 O, Mg shares faces with 2 Mn, edges with 4 Mg and 4 Mn, and corners with 6 Mg and 2 Mn. Through its 6 O, Mn shares faces with 2 Mg, edges with 4 Mg, and corners with 2 Mg and 6 Mn (Mn–O–Mn 139 to 141°).", "The crystal lies 71 meV per atom above another structure of this formula, one from the Materials Project in space group R-3. That structure has a formation energy of −2.390 eV per atom and 9.7 Å³ per atom, and is listed with 10 atoms in its primitive cell. On its own mesh of k-points, that structure's gap is 2.6 eV in r²SCAN+U (a full calculation may find another magnetic order, and a gap that differs by about 1 eV).", "Occupations of the d shells' natural orbitals, out of 1 for each spin, with U = 1.7 eV on Mn: Mn, majority 0.99 × 3, 0.48, 0.46 and minority 0.33, 0.32, 0.15, 0.14, 0.12.", "The band gap is indirect, from the zone-boundary point k = (0, 0, 0.5) to the zone-boundary point k = (0.5, 0, 0.5). The least direct gap lies at a point near k = (0.38, 0, 0.45). Here k is in the reciprocal axes of the conventional cell."]}, "run_times": {"relaxation_and_ground_state": ["The learned potential PET-OMat, first guess at the structure, which DFT may not use (20 atoms): 10 s on 4 vCPUs (AMD EPYC).", "r²SCAN+U single point, 20 runs: from 9 s (20 atoms, 36 k-points, spin-polarised, light settings) to 25 s (40 atoms, 18 k-points, spin-polarised, light settings) on 4 vCPUs (AMD EPYC), summing to 6.3 min.", "r²SCAN+U single point, 2 runs (20 atoms, 216 k-points, spin-polarised): 12 to 22 s each on 16 vCPUs (AMD EPYC).", "r²SCAN+U relaxation, 3 runs (spin-polarised): from 11 s (20 atoms, 72 k-points, 6 steps) to 23 s (40 atoms, 36 k-points, 5 steps) on 16 vCPUs (AMD EPYC), summing to 47 s.", "r²SCAN+U single point with band energies, 4 runs (20 atoms, 216 k-points, spin-polarised): from 19 s (bands at 34 k-points) to 25 s (bands at 30 k-points) on 16 vCPUs (AMD EPYC), summing to 88 s.", "Together these used 71 vCPU-minutes."]}}